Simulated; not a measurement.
{"formula": "Ti6MoRu", "space_group": "I4/mmm", "property": "relaxed structure and formation energy", "method": {"name": "r²SCAN", "program": "dft", "known_error": "On alloys and other crystals with few anions or none in our tests, it missed measured formation enthalpies by 0.05 eV per atom and volumes by 1.5% on average. Its competing phases and elements may have used any of our builds. Put on one zero, their energies agreed within 0.13 meV per atom in nine of ten, but about one magnetic run in fifty ended in another state."}, "notes": ["A learned potential took the relaxation's first steps, and DFT finished it. No distortion of lower symmetry was looked for, except any that an order of spins or orbitals brings, so the crystal may be unstable against one.", "The hull is built from a list of measured and predicted phases of these elements, in the same method. Most of those were relaxed by a learned potential and then loosely by DFT, which in a few left the potential's cell as it was.", "In our tests the cohesive energies of 22 transition metals missed by 0.4 eV per atom on average, and a compound carries its elements' errors in proportion.", "The states at the Fermi level are averaged over about 0.1 eV.", "A label such as Ti1 counts that element's sites, in the structure's order.", "The formation energy is relative to ω-Ti (lower in r²SCAN than its usual form), bcc Mo and hcp Ru.", "Our list of phases has no other structure of this formula, so none was compared.", "r²SCAN can give a metal moments that are too large, or that the real one lacks, and can choose the wrong order."], "values": {"formation_energy_eV_per_atom": -0.2, "energy_above_hull_meV_per_atom": 50, "cohesive_energy_eV_per_atom": 5.2, "band_gap_eV": 0.0, "states_at_fermi_level_per_eV_per_atom": 0.83, "unenhanced_sommerfeld_coefficient_mJ_per_K2_per_mol_of_atoms": 1.97, "density_g_per_cm3": 6.17, "volume_Å3_per_atom": 16.29, "magnetic_order": "antiferromagnetic", "kind_of_order_is_decided_in_this_method": true, "net_moment_μB_per_formula_unit": 0.0, "dimensions_of_bonding": 3, "is_polar": false, "nearest_neighbours_Å": {"Ti–Mo": 2.66, "Ti–Ru": 2.66, "Ti–Ti": 2.87}, "neighbours": {"Ti1": "12 Ti (4 at 2.87, 4 at 2.89 and 4 at 3.13 Å), 1 Mo at 3.30 Å and 1 Ru at 3.34 Å", "Ti2": "2 Mo at 2.66 Å, 2 Ru at 2.66 Å and 9 Ti at 2.87 to 3.13 Å", "Mo": "10 Ti (8 at 2.66 and 2 at 3.30 Å) and 4 Ru at 3.13 Å", "Ru": "10 Ti (8 at 2.66 and 2 at 3.34 Å) and 4 Mo at 3.13 Å"}, "lowest_mixture_of_other_formulas": [{"formula": "Ti4Ru", "space_group": "R-3m", "share_of_atoms": 0.625, "formation_energy_eV_per_atom": -0.348, "structure_is_by_analogy": true}, {"formula": "Ti2Mo", "space_group": "C2/m", "share_of_atoms": 0.375, "formation_energy_eV_per_atom": -0.087, "structure_is_by_analogy": true}], "energy_above_that_mixture_meV_per_atom": 50}, "structure": {"cell": {"a": 4.432, "c": 13.267}, "sites": [["Ti", "4e", 0, 0, 0.2486], ["Ti", "8g", 0, 0.5, 0.1114], ["Mo", "2a", 0, 0, 0], ["Ru", "2b", 0, 0, 0.5]], "relaxed_in": "r²SCAN", "before_relaxation": {"source": "a calculated one from the Alexandria database", "space_group": "I4/mmm", "cell": {"a": 4.43, "c": 13.264}, "sites": [["Ti", "4e", 0, 0, 0.2474], ["Ti", "8g", 0, 0.5, 0.1125], ["Mo", "2a", 0, 0, 0], ["Ru", "2b", 0, 0, 0.5]]}}, "run_times": {"relaxation_and_ground_state": ["The learned potential PET-MAD, first guess at the structure, which DFT may not use (8 atoms): 13 s on 4 vCPUs (AMD EPYC).", "r²SCAN single point, 15 runs (8 atoms): from 8 s (392 k-points, light settings) to 51 s (800 k-points, spin-polarised) on 4 vCPUs (AMD EPYC), summing to 5.5 min.", "r²SCAN single point, 3 runs (16 atoms, spin-polarised, light settings): from 13 s (196 k-points) to 17 s (200 k-points) on 16 vCPUs (AMD EPYC), summing to 46 s.", "r²SCAN relaxation, 2 runs (8 atoms, 288 k-points, 5 steps): 16 to 18 s each on 4 vCPUs (AMD EPYC).", "r²SCAN relaxation, 2 runs (8 atoms, 4 steps): 10 s (800 k-points) and 15 s (288 k-points, spin-polarised) on 16 vCPUs (AMD EPYC).", "r²SCAN single point with band energies (8 atoms, 800 k-points, bands at 172 k-points, spin-polarised): 33 s on 16 vCPUs (AMD EPYC).", "Together these used 53 vCPU-minutes."]}}